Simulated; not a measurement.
{"material": "amorphous SiO₂/largely crystalline HfO₂ with an oxide layer of Mg", "family": "dipole layers between amorphous silica and largely crystalline hafnia", "design": {"dopant": "Mg", "codopant": null, "share": 50}, "added_cations_1e14_per_cm2": {"Mg": 7.26}, "method": "Learned potentials made this structure. NEP89 quenched the two films, and PET-MAD relaxed them, and then, with every mass set to 25 u, melted the middle of the stack at 5000 K, held it at 3200 K for 4.5 ps, cooled it to 1400 K in 9 ps and then to 100 K, and relaxed it. r²SCAN at 500 eV (PAW, Γ point, dipole correction) then relaxed it for up to 12 steps, towards 0.12 eV/Å. Atoms tagged 0 stayed where the potentials put them, and those tagged 2 moved as one body. A threshold shift is the vacuum step of a blank, which is the same stack with a layer of HfO₂, less this stack's.", "check_against_measurements": "This method missed its check: for six elements, differences between mean shifts were 0.32 V off, where 0.25 was allowed and predicting no change gives 0.44. That supports a large change's direction, and not its size. The other quantities are unchecked.", "limits": "There is no silicon channel, gate metal or fixed charge, and the layer was put at the interface by hand. The potentials have no explicit long-range electrostatics. PET-MAD's energies favour large dipoles more than r²SCAN's do, so it probably exaggerates differences between layers. The slab's free faces can set its gap.", "note": "This is one small glass. Its step scatters by about 0.8 V from glass to glass, so only the mean of many is a prediction. A state's shares are as the DFT code divides it among the atoms, and another division would give other shares.", "caution": "Some of these results are doubtful; see the notes after them.", "zero_of_the_shifts": "The blank only adds HfO₂ to HfO₂, which should shift nothing, yet its vacuum step lies 0.26 ± 0.05 V from that of the stack with no layer, for an unknown cause. So the zero of these shifts is unsure by about that much, and those from the blank were mostly more negative than the measured ones.", "threshold_shift_of_all_cells_V": {"mean": -0.404, "standard_error": 0.085, "cells": 128, "mean_from_the_stack_with_no_layer": -0.139}, "r2SCAN": {"vacuum_step_hafnia_less_silica_eV": -2.222, "slab_gap_eV": 3.8, "highest_filled_state_shares": {"Si": 0.01, "O": 0.95, "Hf": 0.03, "Mg": 0.01}, "lowest_empty_state_shares": {"Si": 0.0, "O": 0.38, "Hf": 0.62, "Mg": 0.0}, "threshold_shift_V": 0.08, "largest_force_left_eV_per_angstrom": 0.318, "dopants": {"Mg": {"effective_coordination_number": 4.69, "oxygen_bond_angstrom": 2.061, "share_of_its_oxygens_on_Si": 0.59, "share_of_its_oxygens_on_Hf": 0.76}}, "Si_O_Si_bridges": 37, "oxygens_on_one_Si": 22, "O_O_bonds": 0}, "structure_from_the_learned_potentials": {"cell_angstrom": [10.5, 10.5, 28.0], "elements": "Si Si O O O Si O Si Si O O Si O O Si O O O O O O Si O O Si Si Si Si O O O Si O O O O Si O Si O O O O O Si O O O Si O O Si O Si O O Si O O O Si O Si O O O O O Si O Si O Hf O Hf O O O O O O O O O Hf Hf Hf Hf O O O O O O O Hf Hf Hf O O O O O Hf Hf O O O O Hf O Hf O O O Hf O Hf Hf O Hf O O Hf O O O O Hf Hf Hf O Hf O O O O O Hf O Hf O O O Mg O Mg O Mg O Mg Mg O O O Mg Mg O O Mg", "tags": "1101001110111000010010110100001001100010000000110111110001011111001110111111111111212121212221121122212222212222121221221212122121211121211112221111111111111111", "positions_angstrom": [[1.469, 3.671, 13.029], [5.78, 7.553, 9.541], [6.332, 1.3, 5.22], [4.766, 4.243, 12.98], [5.314, 8.679, 8.428], [4.929, 1.329, 6.074], [4.645, 1.904, 11.682], [8.01, 3.435, 10.543], [2.24, 10.073, 13.791], [9.841, 3.925, 6.948], [6.495, 3.689, 11.095], [3.931, 7.461, 14.374], [1.56, 3.038, 11.54], [1.359, 10.039, 5.467], [8.41, 9.022, 7.415], [3.289, 8.158, 5.647], [5.456, 6.79, 6.444], [9.052, 4.131, 11.589], [3.045, 9.826, 7.66], [9.927, 9.384, 6.986], [4.558, 6.615, 10.062], [8.284, 3.799, 7.409], [2.563, 1.366, 10.021], [2.086, 0.648, 15.014], [10.483, 0.13, 6.112], [3.738, 6.968, 18.615], [7.74, 1.018, 5.995], [6.879, 6.454, 7.138], [4.402, 2.863, 6.154], [0.426, 1.409, 6.982], [0.122, 0.994, 10.737], [3.821, 6.833, 6.426], [3.861, 0.31, 5.384], [6.657, 2.35, 13.416], [1.461, 5.249, 12.739], [8.003, 7.577, 6.81], [0.567, 2.962, 7.374], [3.082, 6.84, 7.905], [9.177, 0.779, 11.4], [7.867, 2.301, 6.981], [8.279, 9.181, 9.007], [9.19, 0.723, 5.241], [6.716, 6.516, 8.758], [3.444, 5.372, 5.8], [4.472, 10.071, 8.433], [1.948, 3.514, 6.799], [9.084, 1.102, 12.996], [4.43, 10.302, 10.056], [2.856, 9.693, 6.03], [9.962, 7.068, 13.151], [8.174, 1.778, 10.61], [3.406, 5.807, 9.113], [6.744, 8.087, 10.801], [9.061, 6.381, 14.243], [8.104, 3.951, 9.001], [0.556, 2.949, 8.992], [3.469, 4.04, 6.75], [0.653, 10.0, 13.442], [7.447, 10.14, 6.777], [5.361, 7.765, 15.137], [5.638, 3.028, 12.31], [3.057, 10.496, 12.415], [1.166, 2.141, 10.278], [0.196, 2.951, 13.724], [3.98, 4.497, 8.255], [5.157, 0.792, 7.608], [2.332, 5.532, 10.227], [8.913, 9.639, 11.38], [3.645, 0.785, 11.099], [7.414, 4.981, 6.713], [8.422, 8.393, 10.403], [9.318, 7.128, 10.49], [7.193, 6.867, 18.756], [3.328, 6.061, 14.974], [7.312, 1.55, 18.639], [3.828, 3.348, 16.928], [0.041, 10.264, 17.918], [7.691, 5.418, 17.428], [8.929, 7.319, 15.571], [0.075, 4.97, 17.677], [7.172, 8.018, 17.058], [7.825, 10.296, 17.871], [2.244, 9.731, 22.771], [5.192, 6.066, 18.426], [2.242, 3.047, 21.245], [0.112, 1.205, 14.779], [5.741, 8.296, 21.251], [0.629, 6.691, 18.551], [3.992, 6.893, 20.765], [5.688, 2.981, 19.164], [9.243, 9.727, 22.776], [7.491, 9.415, 20.958], [2.241, 1.671, 22.718], [9.177, 7.692, 18.922], [2.142, 2.946, 19.114], [3.994, 0.382, 22.343], [4.066, 4.245, 14.953], [0.606, 1.502, 18.553], [2.242, 6.921, 22.721], [0.492, 9.414, 20.955], [0.495, 6.894, 20.764], [2.616, 3.242, 14.08], [0.492, 4.164, 20.953], [5.742, 3.048, 21.246], [7.493, 0.38, 22.344], [2.24, 4.48, 22.772], [7.49, 6.895, 20.765], [0.435, 2.468, 16.74], [3.991, 1.644, 20.762], [7.492, 5.631, 22.344], [0.494, 1.643, 20.76], [9.242, 3.047, 21.245], [9.254, 2.495, 18.947], [5.743, 4.476, 22.774], [4.381, 7.23, 12.832], [3.992, 5.631, 22.346], [7.493, 1.643, 20.761], [7.395, 0.637, 14.504], [0.493, 5.63, 22.343], [9.243, 6.918, 22.718], [9.251, 8.965, 17.028], [3.992, 4.165, 20.957], [9.055, 4.846, 14.862], [9.242, 8.297, 21.249], [2.522, 0.578, 18.178], [3.995, 9.417, 20.954], [9.242, 1.667, 22.714], [7.348, 9.449, 13.507], [2.243, 8.297, 21.248], [3.906, 1.955, 18.547], [0.493, 0.382, 22.341], [3.974, 8.252, 17.503], [5.7, 9.433, 17.332], [0.62, 7.963, 17.079], [5.742, 9.725, 22.78], [5.391, 0.57, 18.44], [9.243, 4.478, 22.772], [9.24, 10.147, 15.321], [6.859, 6.499, 15.664], [5.985, 0.116, 15.751], [9.105, 3.705, 16.724], [5.743, 1.665, 22.713], [7.493, 4.165, 20.955], [5.739, 6.916, 22.72], [8.739, 3.269, 13.467], [5.938, 8.382, 19.218], [1.924, 4.109, 17.505], [2.586, 5.836, 18.206], [10.372, 5.859, 11.533], [5.852, 4.806, 15.675], [3.312, 5.774, 11.937], [2.088, 9.258, 17.601], [2.902, 8.72, 14.448], [8.782, 2.213, 15.268], [7.455, 6.473, 13.723], [6.3, 7.924, 12.856], [5.848, 4.25, 17.6], [7.323, 2.873, 17.199], [2.323, 7.974, 19.204], [9.42, 9.063, 13.377]]}, "structure_after_r2SCAN": {"cell_angstrom": [10.5, 10.5, 28.0], "elements": "Si Si O O O Si O Si Si O O Si O O Si O O O O O O Si O O Si Si Si Si O O O Si O O O O Si O Si O O O O O Si O O O Si O O Si O Si O O Si O O O Si O Si O O O O O Si O Si O Hf O Hf O O O O O O O O O Hf Hf Hf Hf O O O O O O O Hf Hf Hf O O O O O Hf Hf O O O O Hf O Hf O O O Hf O Hf Hf O Hf O O Hf O O O O Hf Hf Hf O Hf O O O O O Hf O Hf O O O Mg O Mg O Mg O Mg Mg O O O Mg Mg O O Mg", "tags": "1101001110111000010010110100001001100010000000110111110001011111001110111111111111212121212221121122212222212222121221221212122121211121211112221111111111111111", "positions_angstrom": [[1.148, 3.643, 13.011], [5.718, 7.516, 9.504], [6.332, 1.3, 5.22], [4.349, 4.415, 12.759], [5.314, 8.679, 8.428], [4.929, 1.329, 6.074], [4.348, 1.988, 11.622], [7.719, 3.497, 10.5], [1.84, 10.231, 13.78], [9.841, 3.925, 6.948], [6.159, 3.808, 10.895], [3.424, 7.604, 14.163], [1.346, 2.924, 11.582], [1.359, 10.039, 5.467], [8.41, 9.022, 7.415], [3.289, 8.158, 5.647], [5.456, 6.79, 6.444], [8.695, 4.198, 11.604], [3.045, 9.826, 7.66], [9.927, 9.384, 6.986], [4.509, 6.594, 10.034], [8.284, 3.799, 7.409], [2.276, 1.184, 10.042], [1.708, 0.56, 15.212], [10.483, 0.13, 6.112], [3.136, 7.529, 18.309], [7.74, 1.018, 5.995], [6.879, 6.454, 7.138], [4.402, 2.863, 6.154], [0.426, 1.409, 6.982], [-0.242, 1.07, 10.669], [3.821, 6.833, 6.426], [3.861, 0.31, 5.384], [6.286, 2.661, 13.301], [1.119, 5.216, 12.653], [8.003, 7.577, 6.81], [0.567, 2.962, 7.374], [3.082, 6.84, 7.905], [8.823, 0.898, 11.352], [7.867, 2.301, 6.981], [8.279, 9.181, 9.007], [9.19, 0.723, 5.241], [6.716, 6.516, 8.758], [3.444, 5.372, 5.8], [4.472, 10.071, 8.433], [1.948, 3.514, 6.799], [8.644, 1.318, 12.908], [4.346, 10.348, 10.064], [2.856, 9.693, 6.03], [9.646, 7.268, 13.182], [7.793, 1.838, 10.533], [3.373, 5.785, 9.093], [6.61, 8.123, 10.763], [8.639, 6.637, 14.211], [8.104, 3.951, 9.001], [0.556, 2.949, 8.992], [3.469, 4.04, 6.75], [0.262, 10.34, 13.42], [7.447, 10.14, 6.777], [4.812, 8.025, 14.929], [5.277, 3.219, 12.131], [2.813, 10.571, 12.469], [0.955, 2.08, 10.288], [-0.143, 3.024, 13.754], [3.98, 4.497, 8.255], [5.157, 0.792, 7.608], [2.254, 5.451, 10.135], [8.627, 9.742, 11.396], [3.434, 0.766, 11.097], [7.414, 4.981, 6.713], [8.269, 8.45, 10.42], [9.17, 7.196, 10.551], [6.6, 7.386, 18.541], [2.847, 6.187, 14.753], [6.732, 2.022, 18.401], [3.342, 3.772, 16.77], [-0.474, 11.047, 17.051], [7.089, 5.869, 17.318], [8.44, 7.588, 15.523], [-0.521, 5.518, 17.539], [6.62, 8.493, 16.818], [7.318, 10.778, 17.664], [1.658, 10.28, 22.54], [4.597, 6.625, 18.155], [1.656, 3.596, 21.015], [-0.363, 1.354, 14.935], [5.155, 8.845, 21.02], [0.091, 7.237, 18.348], [3.406, 7.441, 20.534], [5.11, 3.478, 18.959], [8.657, 10.276, 22.545], [6.905, 9.963, 20.728], [1.655, 2.22, 22.487], [8.608, 8.259, 18.725], [1.578, 3.472, 18.891], [3.408, 0.93, 22.112], [3.687, 4.424, 14.772], [0.101, 2.014, 18.33], [1.656, 7.47, 22.49], [-0.094, 9.963, 20.725], [-0.091, 7.442, 20.534], [2.309, 3.228, 14.056], [-0.094, 4.713, 20.722], [5.156, 3.596, 21.015], [6.907, 0.929, 22.113], [1.654, 5.028, 22.541], [6.904, 7.443, 20.534], [0.054, 3.095, 16.623], [3.405, 2.192, 20.531], [6.906, 6.18, 22.114], [-0.092, 2.191, 20.529], [8.656, 3.596, 21.014], [8.699, 2.987, 18.675], [5.157, 5.024, 22.544], [3.922, 7.39, 12.642], [3.406, 6.18, 22.116], [6.907, 2.192, 20.53], [6.902, 0.88, 14.253], [-0.093, 6.179, 22.112], [8.657, 7.466, 22.488], [8.681, 9.397, 16.824], [3.406, 4.714, 20.727], [8.657, 5.092, 14.764], [8.656, 8.846, 21.019], [1.918, 1.016, 18.159], [3.409, 9.966, 20.723], [8.656, 2.216, 22.483], [6.758, 9.724, 13.279], [1.657, 8.846, 21.018], [3.345, 2.421, 18.366], [-0.093, 0.93, 22.111], [3.396, 8.784, 17.186], [5.141, 9.903, 17.08], [0.064, 8.546, 16.903], [5.156, 10.274, 22.549], [4.834, 1.076, 18.147], [8.657, 5.026, 22.542], [8.634, 10.314, 15.014], [6.34, 6.869, 15.5], [5.41, 0.506, 15.482], [8.6, 4.087, 16.643], [5.157, 2.214, 22.482], [6.907, 4.714, 20.725], [5.153, 7.465, 22.49], [8.412, 3.42, 13.442], [5.344, 8.911, 18.984], [1.362, 4.634, 17.25], [2.007, 6.376, 17.908], [10.015, 5.882, 11.63], [5.401, 5.153, 15.459], [3.002, 5.765, 11.871], [1.604, 9.895, 16.964], [2.295, 8.749, 14.278], [8.376, 2.418, 15.282], [7.066, 6.769, 13.611], [5.831, 8.131, 12.665], [5.288, 4.723, 17.416], [6.745, 3.331, 16.981], [1.785, 8.496, 18.955], [9.05, 9.273, 13.316]]}, "notes_on_the_results": {"known_limit": "The melt's height was fixed by an assumed volume for each oxide, mostly near its crystal's, so the added thickness largely repeats that input, and says little about which volumes suit a glass. Also, the blank's own HfO₂ opens about two Si–O–Si bridges a cell, and leaves about four more oxygens on one Si, so a gain in bridges against the blank needn't mean that a layer makes any. "}, "run_times": ["melt and quench of 2 cells with the learned potential PET-MAD, 64 runs (160 atoms): 1,959 to 4,689 s each on 4 vCPUs (AMD EPYC, Intel Xeon).", "r²SCAN relaxation, 128 runs (160 atoms): 95 to 532 s each on 16 vCPUs (AMD EPYC, Intel Xeon).", "HSE06 single point, 4 runs (160 atoms): 400 to 609 s each on 16 vCPUs (AMD EPYC, Intel Xeon)."]}